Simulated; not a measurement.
{"formula": "ZrGe2F8", "space_group": "C2/m", "property": "Seebeck coefficient against doping and temperature", "of": {"carriers": "electrons"}, "method": {"name": "Boltzmann equation at a constant relaxation time, on r²SCAN's bands with spin–orbit coupling and without rVV10", "program": "The DFT code and BoltzTraP2 26.3.1", "known_error": "In our only tests with gaps over 1 eV in r²SCAN, on three oxides and TiCoSb, whose gaps reach 2.2 eV, it fell short of all 14 measured coefficients, typically by a third."}, "notes": ["BoltzTraP2 interpolated the bands from 278 k-points that symmetry leaves distinct, and misses further points near the edges by about 1 meV.", "Each mass is that of one parabolic band with as many electrons and the same conductivity or Seebeck coefficient.", "While one sign of carrier conducts, the coefficient depends on how the relaxation time changes with energy, and not on its length. The second set of values has scattering in proportion to the density of states, which in doped crystals missed measurements by more, nearly always falling short, and sometimes had the wrong sign.", "Doping only moves the Fermi level in the static crystal's bands, which is crude at 10²¹ per cm³. Phonon drag and polarons are left out, and whether the crystal can be so doped or so heated isn't calculated.", "The remaining notes are on the crystal's structure and ground state.", "The gap of a halide in r²SCAN+rVV10 is typically 25 to 35% too narrow, by our tests."], "caution": "Some of these results are doubtful; see the notes after them.", "structure": {"cell": {"a": 9.225, "b": 7.263, "c": 5.099, "beta": 104.2}, "sites": [["Zr", "2a", 0, 0, 0], ["Ge", "4i", 0.3564, 0, 0.715], ["F", "4i", 0.1318, 0, 0.7325], ["F", "4i", 0.3838, 0, 0.0834], ["F", "8j", 0.1283, 0.1972, 0.2183]], "relaxed_in": "r²SCAN+rVV10", "starting_structure": "a calculated one from the Alexandria database"}, "values": {"net_doping_per_cm3": [1e+18, 1e+19, 1e+20, 1e+21], "seebeck_coefficient_microvolt_per_K": {"300 K": [-712, -513, -315, -121], "600 K": [-775, -577, -378, -181], "900 K": [-812, -614, -415, -217]}, "seebeck_coefficient_with_scattering_by_density_of_states_microvolt_per_K": {"300 K": [-678, -479, -282, -88], "600 K": [-742, -543, -345, -146], "900 K": [-781, -583, -385, -185]}, "seebeck_coefficient_by_axis_microvolt_per_K": {"best conducting": {"300 K": [-707, -509, -311, -114], "600 K": [-763, -565, -366, -167], "900 K": [-797, -599, -400, -201]}, "second": {"300 K": [-716, -518, -320, -125], "600 K": [-775, -576, -378, -180], "900 K": [-811, -613, -414, -215]}, "third": {"300 K": [-778, -580, -386, -221], "600 K": [-880, -681, -483, -286], "900 K": [-892, -694, -495, -295]}}, "conductivity_over_relaxation_time_1e18_per_ohm_m_s": {"300 K": [0.0088, 0.088, 0.87, 7.3], "600 K": [0.005, 0.05, 0.5, 4.3], "900 K": [0.0031, 0.031, 0.3, 2.7]}, "conductivity_over_relaxation_time_by_axis_1e18_per_ohm_m_s": {"best conducting": {"300 K": [0.02, 0.2, 2.0, 16], "600 K": [0.011, 0.11, 1.0, 8.9], "900 K": [0.0061, 0.061, 0.6, 5.3]}, "second": {"300 K": [0.0056, 0.055, 0.55, 4.7], "600 K": [0.0032, 0.032, 0.32, 2.8], "900 K": [0.002, 0.019, 0.19, 1.7]}, "third": {"300 K": [0.00097, 0.0097, 0.096, 1.0], "600 K": [0.0012, 0.012, 0.12, 1.3], "900 K": [0.0011, 0.011, 0.11, 1.1]}}, "fermi_level_above_the_conduction_band_bottom_eV": {"300 K": [-0.16, -0.1, -0.04, 0.03], "600 K": [-0.38, -0.26, -0.14, -0.01], "900 K": [-0.63, -0.45, -0.27, -0.08]}, "conductivity_mass_in_electron_masses": {"300 K": [3.2, 3.2, 3.3, 3.9], "600 K": [5.6, 5.6, 5.7, 6.5], "900 K": [9.2, 9.2, 9.3, 10]}, "seebeck_mass_in_electron_masses": {"300 K": [5.4, 5.4, 5.3, 4.6], "600 K": [4.4, 4.4, 4.4, 4.1], "900 K": [3.9, 3.9, 3.9, 3.7]}, "highest_power_factor_over_relaxation_time_1e10_W_per_m_K2_s": {"300 K": 13, "600 K": 14, "900 K": 13}, "doping_at_that_power_factor_per_cm3": {"300 K": 5e+20, "600 K": 9e+20, "900 K": 1e+21}, "seebeck_coefficient_at_that_power_factor_microvolt_per_K": {"300 K": -184, "600 K": -194, "900 K": -217}, "gap_of_these_bands_eV": 4.71}, "ground_state": {"method": "r²SCAN+rVV10", "program": "dft", "energy_above_hull_meV_per_atom": 78, "magnetic_order": "none"}, "notes_on_the_results": {"notes": ["The bands have a gap of 4.71 eV, against a gap of 4.72 eV without spin–orbit coupling.", "Within 0.3 eV of their bottom, the conduction bands have minima at the zone-boundary point k = (0.5, 0.5, −0.5) (one valley), at the zone-boundary point k = (0.5, 0.5, −0.5) (2 valleys, 0.18 eV higher), at the zone-boundary point k = (1, 0, −0.5) (one valley, 0.20 eV higher) and at a point near k = (0, 0.42, 0.5) (2 valleys, 0.28 eV higher). Here k is in the reciprocal axes of the conventional cell. Valleys with a barrier of under 15 meV between them count as one.", "The values without an axis are for grains of all orientations side by side. In so low a symmetry the axes are the conductivity's principal ones, which are found anew at each doping and temperature. It can conduct under 5% as well along the third as it does at best, so the coefficient there is of little use.", "The highest power factor is sought among the dopings of 10¹⁷ to 10²¹ per cm³ that give the coefficient the carriers' own sign, and leave the Fermi level within 0.5 eV of the gap. At 900 K it is still rising at one of those limits."]}, "run_times": {"this_property": ["r²SCAN single point, 2 runs (11 atoms): 7 s (60 k-points) and 20 s (256 k-points) on 4 vCPUs (AMD EPYC).", "r²SCAN single point with band energies (11 atoms, 60 k-points, bands at 118 k-points): 12 s on 16 vCPUs (Intel Xeon).", "r²SCAN single point with band energies (11 atoms, 60 k-points, bands at 88 k-points): 12 s on 4 vCPUs (AMD EPYC).", "r²SCAN+SOC single point with band energies, 2 runs (11 atoms, 60 k-points): 19 s (bands at 78 k-points) and 37 s (bands at 240 k-points) on 16 vCPUs (Intel Xeon).", "BoltzTraP2, band interpolation and Boltzmann transport (11 atoms, 7 bands, 278 irreducible k-points): 3 s on 4 vCPUs (AMD EPYC).", "BoltzTraP2, band interpolation and search for valleys (11 atoms, 7 bands, 278 irreducible k-points): 2 s on 4 vCPUs (AMD EPYC).", "Together these used 21 vCPU-minutes."]}}